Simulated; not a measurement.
{"formula": "Rh4Cu3Sb", "space_group": "I4/mmm", "property": "optical response and colour of a metal", "method": {"name": "r²SCAN", "program": "dft", "known_error": "In our tests on 21 metals, its reflectance near 633 nm missed the measured one by 4 percentage points in the median, but by 19 to 28 in copper, TiN and AuAl₂, and in an earlier test by 38 in VN."}, "notes": ["The spectrum is that of independent particles, without local fields or spin–orbit coupling. The free electrons' damping isn't calculated, but taken as 0.1 eV. The transitions between bands are smeared by 0.1 eV, and their lifetimes, which would smooth peaks and dips, are left out.", "A reflectance is a flat surface's at normal incidence, and the colour is that of its mirror reflection in daylight. They and ε are means over polarisations. The film is free-standing and has that mean ε, and the sunlight is AM1.5G. The sphere is far smaller than the wavelength, and a value for a range is a mean over photon energy.", "r²SCAN puts the filled d bands of Cu too high, so any transitions from them begin too low, in a true metal by some tenths of an eV.", "The lowest plasmon is taken as the first energy at which ε₁ rises through zero with an ε₂ under 2, or under 5 if that zero is sharp. The strongest peak of energy loss can lie far higher. Over 8 eV ε₁ often grazes zero, so the plasmon can be many eV wide, and another zero could have counted. Its energy hasn't been tested against measurement."], "structure": {"cell": {"a": 4.315, "c": 11.728}, "sites": [["Rh", "8g", 0, 0.5, 0.1279], ["Cu", "2a", 0, 0, 0], ["Cu", "4e", 0, 0, 0.2438], ["Sb", "2b", 0, 0, 0.5]], "relaxed_in": "r²SCAN", "starting_structure": "a calculated one from the Alexandria database"}, "values": {"unscreened_plasma_energy_of_free_electrons_eV": 4.34, "least_unscreened_plasma_energy_over_polarisations_eV": 4.24, "polarisation_of_plasmon_and_onset": "none, as they are those of the mean ε", "lowest_plasmon_eV": 17.86, "interband_onset_eV": null, "reflectance_percent": {"450 nm": 53, "550 nm": 57, "633 nm": 56, "650 nm": 56}, "permittivity_at_633_nm": {"ε1": -1.3, "ε2": 22}, "interband_ε2": {"0.5 eV": 68, "0.75 eV": 35, "1 eV": 29, "1.25 eV": 25, "1.5 eV": 23, "2 eV": 22, "3 eV": 14, "5 eV": 5.6}, "plasmonic_quality_−ε1/ε2_at_633_nm": 0.06, "colour_CIELAB": {"L*": 80, "a*": -1, "b*": 3, "C*": 3}, "sunlight_absorbed_by_an_opaque_piece_percent": 39, "daylight_through_a_10_nm_film_percent": 22, "width_of_hyperbolic_range_eV": 0.0, "absorption_of_a_small_sphere_in_water_um2_per_um3": {"400 to 700 nm": 15, "700 to 1350 nm": 5.7}, "mean_interband_ε2_from_800_to_2500_nm": 33}, "ground_state": {"method": "r²SCAN", "program": "dft", "energy_above_hull_meV_per_atom": 39, "magnetic_order": "none"}, "notes_on_the_results": {"notes": ["The free electrons' plasma energy is 4.34 eV (4.2 across c and 4.5 along c). The mean ε₁ first rises through zero at 4.98 eV, but with an ε₂ of 5.6 that is too damped to count as a plasmon. The lowest zero that is sharp, or has little loss, is the plasmon at 17.86 eV.", "The mean ε₂ of the transitions between bands is already over 1 at 0.3 eV, the lowest energy that is looked at, so no onset is given. A clear window, in which it stays under 1 just above the plasmon, is looked for only where the plasmon lies under 5 eV.", "At 633 nm, by axis, ε is −2.5 + 23i across c and 1.2 + 21i along c. Depending on the polarisation, it reflects 58% across c and 53% along c, a contrast of 4 points by the unrounded values.", "The absorption of a small sphere of it in water has no strong, clear peak between 0.5 and 5 eV, but rises to 68 μm² per μm³ by 5 eV. The sphere's plasmon needs ε₁ near −3.5 and a small ε₂.", "From 1.62 eV to 2.12 eV, ε₁ is negative for one polarisation and positive for another, and that is the widest of several such stretches. But to count as hyperbolic it has to be larger in size than ε₂ in both, and no such range is 0.05 eV wide. Within that stretch it comes nearest at 1.80 eV, where ε is −2.2 + 22i across c and 1.2 + 21i along c."]}, "run_times": {"this_property": ["r²SCAN single point with independent-particle optics (8 atoms, 576 k-points, 126 bands, k·p interpolation between the k-points): 88 s on 4 vCPUs (AMD EPYC)."]}}